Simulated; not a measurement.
{"formula": "SrY2O4", "space_group": "Pnma", "property": "point defect", "of": {"defect": "interstitial H"}, "method": {"name": "r²SCAN supercell at one k-point, searched from several starting structures in PBEsol, corrected for its size, and set against HSE06's band edges, with the energies of the states that are stable or nearly so from a larger supercell of 168 atoms", "program": "VASP 6.6.1, with our DFT code for the band edges and the permittivity, and pydefect 0.10.1 for the correction", "known_error": "Hydrogen's levels were 0.07 eV from measured ones on average in eight semiconductors, though in wide gaps it came out deep where a shallow state is also seen; formation energies were 0.5 eV off for Schottky and Frenkel pairs, nearly all in halides, and a like calculation of neutral oxygen vacancies was 0.8 eV off; those tests had no larger supercell."}, "notes": ["Charges from +1 to −1 were calculated, in a supercell of 84 atoms whose images lie 10.1 Å apart. There, at one mean-value k-point, away from Γ, VASP relaxed 30 defect structures with PBEsol, and then, with r²SCAN, the best at each charge that the defect held. A relaxation stops, often at its first step in the second functional, once it is predicted to gain under 4 meV more in the first or 8 meV in the second, and that gain is counted. One that runs out of steps may have up to 50 meV left. The size correction (after Kumagai and Oba) uses a static permittivity of 17 to 22 by axis.", "Only its likeliest places were calculated, so a lower one may have been missed. Only the nearest neighbours are listed, so longer bonds may be left out. HSE06 often makes so wide a gap too narrow, by a few tenths of an eV or, in the widest, by over 2 eV, so levels may lie further from one edge or both than is given, and one just inside the true gap may be missed. The edges' error also passes into the formation energies of charged states, and of those with a shallow or localised carrier.", "The remaining notes are on the crystal's structure and ground state.", "The gap in r²SCAN is typically 20 to 30% too narrow, by our tests."], "values": {"host_band_gap_eV": 5.31, "stable_charges": [1, -1], "transition_levels": [{"charges": "+1/-1", "above_valence_band_eV": 3.5, "below_conduction_band_eV": 1.81}], "formation_energy_with_fermi_level_at_valence_band_top_eV": {"+1": -1.81, "-1": 5.18}, "formation_energy_with_fermi_level_in_mid_gap_eV": 0.84, "growth_for_these_energies": {"favours_the_defect": "most", "chemical_potentials_from_elements_at_0_K_eV": {"H": -0.71}, "in_equilibrium_with": ["H₂ gas at 1000 K and 1 bar"]}}, "structure": {"cell": {"a": 10.072, "b": 3.409, "c": 11.92}, "sites": [["Sr", "4c", 0.2472, 0.25, 0.1496], ["Y", "4c", 0.0769, 0.25, 0.3879], ["Y", "4c", 0.0771, 0.25, 0.8895], ["O", "4c", 0.075, 0.25, 0.5773], ["O", "4c", 0.2886, 0.25, 0.8249], ["O", "4c", 0.3742, 0.25, 0.5199], ["O", "4c", 0.4853, 0.25, 0.2839]], "relaxed_in": "r²SCAN", "starting_structure": "a measured one from the Crystallography Open Database"}, "ground_state": {"method": "r²SCAN", "program": "our DFT code", "energy_above_hull_meV_per_atom": 0, "magnetic_order": "none"}, "notes_on_the_results": {"notes": ["Aligned by the mean electrostatic potential, HSE06's valence-band top lies 0.75 eV below r²SCAN's, and its conduction-band bottom 0.27 eV above r²SCAN's, whose gap is 4.29 eV with the supercell's settings. Unless it is said below, a deep level stays put while those edges move, so its depth changes by that edge's shift.", "With r²SCAN, VASP also relaxed the states that are stable or nearly so in a larger supercell, of 168 atoms whose images lie 14.4 Å apart, and corrected them likewise. That changed their energies by −0.03 eV at +1, 0.00 eV at 0 and −0.01 eV at −1. The results include those changes, while the structures and any other state's energy are the first cell's. Counting from the valence-band top, the first cell alone gave (+1/−1) at 3.49 eV.", "The level (+1/−1) takes more than one electron at once (negative U), and there the charge 0 lies 1.33 eV higher.", "At a charge of +1, it has 1 O at 0.98 Å. At a charge of −1, it has 3 Y at 2.19 to 2.38 Å, 1 Sr at 2.20 Å and 5 O at 2.21 to 2.63 Å.", "With the Fermi level at the valence-band top, the formation energy is 3.01 eV at a charge of 0. By these runs that charge is never stable.", "H₂ is taken as no richer than at 1000 K and 1 bar, and all else is at 0 K. Steam and hydrogen's other gaseous compounds are counted only as solids at 0 K, so in a crystal that hydrogen reduces easily the true formation energy is higher. With the Fermi level less than 1.81 eV above the valence-band top, or less than 0.12 eV below the conduction-band bottom, its energy is below zero, so it would form until it had pushed the Fermi level back."]}, "run_times": {"this_property": ["Our DFT code, r²SCAN single point (28 atoms, 24 k-points): 5 s on 16 vCPUs (AMD EPYC).", "Our DFT code, HSE06 single point with band energies (28 atoms, 12 k-points, bands at 5 k-points): 2.6 min on 16 vCPUs (AMD EPYC).", "Our DFT code, r²SCAN single point with band energies (28 atoms, 48 k-points, bands at 4 k-points): 25 s on 4 vCPUs (Intel Xeon 6975P-C).", "Our DFT code, r²SCAN DFPT Γ-point phonons, permittivity and Born charges with their ground state (28 atoms, 24 k-points, further k-points of its own for the field's response): 80 s on 16 vCPUs (AMD EPYC).", "pydefect, finite-size charge corrections, 36 runs: 2 to 4 s each on 4 vCPUs, summing to 1.8 min.", "Its runs, timed or not, include those on the perfect crystal, and any on an element, but not those behind its hull of competing phases."]}}